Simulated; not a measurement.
{"formula": "La2NbPt3Si4", "space_group": "P-4m2", "property": "relaxed structure and formation energy", "method": {"name": "r²SCAN", "program": "dft", "known_error": "On alloys and other crystals with few anions or none in our tests, it missed measured formation enthalpies by 0.05 eV per atom and volumes by 1.5% on average. Its competing phases and elements may have used any of our builds. Put on one zero, their energies agreed within 0.13 meV per atom in nine of ten, but about one magnetic run in fifty ended in another state."}, "notes": ["A learned potential took the relaxation's first steps, and DFT finished it. No distortion of lower symmetry was looked for, except any that an order of spins or orbitals brings, so the crystal may be unstable against one.", "The values with spin–orbit coupling rest on a further run, with no atom moved and the spins started along c. All the others leave it out.", "The hull is built from a list of measured and predicted phases of these elements, in the same method. Most of those were relaxed by a learned potential and then loosely by DFT, which in a few left the potential's cell as it was.", "In our tests the cohesive energies of 22 transition metals missed by 0.4 eV per atom on average, and a compound carries its elements' errors in proportion.", "The states at the Fermi level are averaged over about 0.1 eV.", "A label such as Pt1 counts that element's sites, in the structure's order.", "Our list of phases has no other structure of this formula, so none was compared."], "caution": "Some of these results are doubtful; see the notes after them.", "values": {"formation_energy_eV_per_atom": -1.066, "energy_above_hull_meV_per_atom": 47, "cohesive_energy_eV_per_atom": 6.07, "band_gap_eV": 0.0, "states_at_fermi_level_per_eV_per_atom": 0.37, "unenhanced_sommerfeld_coefficient_mJ_per_K2_per_mol_of_atoms": 0.87, "density_g_per_cm3": 9.43, "volume_Å3_per_atom": 18.8, "magnetic_order": "antiferromagnetic", "kind_of_order_is_decided_in_this_method": false, "net_moment_μB_per_formula_unit": 0.0, "formation_energy_with_spin_orbit_eV_per_atom": -1.062, "band_gap_with_spin_orbit_eV": 0.0, "states_at_fermi_level_with_spin_orbit_per_eV_per_atom": 0.38, "dimensions_of_bonding": 3, "is_polar": false, "nearest_neighbours_Å": {"Pt–Si": 2.44, "Nb–Si": 2.58, "La–Si": 3.25}, "neighbours": {"La": "8 Si (4 at 3.25 and 4 at 3.27 Å), 6 Pt (4 at 3.27 and 2 at 3.44 Å) and 2 Nb at 3.44 Å", "Nb": "4 Si at 2.58 Å, 4 Pt at 3.02 Å and 4 La at 3.44 Å", "Pt1": "4 Si at 2.58 Å, 4 Nb at 3.02 Å and 4 La at 3.44 Å", "Pt2": "5 Si (4 at 2.44 and 1 at 2.52 Å) and 4 La at 3.27 Å", "Si1 and Si2": "4 Pt at 2.44 Å, 4 Si at 3.02 Å and 4 La at 3.25 Å", "Si3": "3 Pt (1 at 2.52 and 2 at 2.58 Å), 2 Nb at 2.58 Å and 4 La at 3.27 Å"}, "shortest_distances_of_other_pairs_Å": {"Pt–Pt": 3.84}, "lowest_mixture_of_other_formulas": [{"formula": "LaPt2Si2", "space_group": "P4/nmm", "share_of_atoms": 0.6, "formation_energy_eV_per_atom": -1.189, "structure_is_from": "the Materials Project"}, {"formula": "Nb5Si3", "space_group": "I4/mcm", "share_of_atoms": 0.16, "formation_energy_eV_per_atom": -0.738, "structure_is_from": "the Materials Project"}, {"formula": "La2PtSi3", "space_group": "P6/mmm", "share_of_atoms": 0.12, "formation_energy_eV_per_atom": -1.102, "structure_is_from": "our own calculations"}, {"formula": "LaPtSi", "space_group": "I4_1md", "share_of_atoms": 0.12, "formation_energy_eV_per_atom": -1.249, "structure_is_from": "the Materials Project"}], "energy_above_that_mixture_meV_per_atom": 47}, "structure": {"cell": {"a": 4.273, "c": 10.299}, "sites": [["La", "2g", 0, 0.5, 0.2623], ["Nb", "1a", 0, 0, 0], ["Pt", "1b", 0.5, 0.5, 0], ["Pt", "2g", 0, 0.5, 0.6152], ["Si", "1c", 0.5, 0.5, 0.5], ["Si", "1d", 0, 0, 0.5], ["Si", "2g", 0, 0.5, 0.8596]], "relaxed_in": "r²SCAN", "before_relaxation": {"source": "a calculated one from the Alexandria database", "space_group": "P-4m2", "cell": {"a": 4.282, "c": 10.331}, "sites": [["La", "2g", 0, 0.5, 0.2624], ["Nb", "1a", 0, 0, 0], ["Pt", "1b", 0.5, 0.5, 0], ["Pt", "2g", 0, 0.5, 0.6167], ["Si", "1c", 0.5, 0.5, 0.5], ["Si", "1d", 0, 0, 0.5], ["Si", "2g", 0, 0.5, 0.8587]]}}, "notes_on_the_results": {"notes": ["The formation energy is relative to double hcp La, bcc Nb, fcc Pt and diamond Si.", "The magnetic order is undecided, since the lowest states are too close to rank with confidence. Only some starts reach its moments, and DFT often gives such a metal moments that the real one lacks, so this one's may not be real."]}, "run_times": {"relaxation_and_ground_state": ["The learned potential PET-MAD, first guess at the structure, which DFT may not use (10 atoms): 13 s on 4 vCPUs (AMD EPYC).", "r²SCAN single point, 9 runs (10 atoms): from 13 s (192 k-points, light settings) to 35 s (192 k-points, spin-polarised, light settings) on 4 vCPUs (AMD EPYC), summing to 4.0 min.", "r²SCAN single point, 10 runs (spin-polarised): from 12 s (20 atoms, 100 k-points, light settings) to 36 s (10 atoms, 512 k-points) on 16 vCPUs (AMD EPYC), summing to 4.3 min.", "r²SCAN relaxation (10 atoms, 196 k-points, spin-polarised, 6 steps): 26 s on 16 vCPUs (AMD EPYC).", "r²SCAN single point with band energies (20 atoms, 256 k-points, bands at 77 k-points, spin-polarised): 59 s on 16 vCPUs (AMD EPYC).", "r²SCAN single point with density of states (20 atoms, 50 k-points, 400-point k-mesh for the density of states, spin-polarised): 29 s on 16 vCPUs (AMD EPYC).", "r²SCAN+SOC single point with density of states (20 atoms, 50 k-points, 400-point k-mesh for the density of states): 73 s on 16 vCPUs (AMD EPYC).", "Together these used 2.3 vCPU-hours."]}}